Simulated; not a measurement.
{"formula": "La5O4F7", "space_group": "C2", "property": "band gap", "method": {"name": "HSE06, without phonons or spin–orbit coupling, but for the values that name the coupling", "program": "dft"}, "notes": ["Coordinates of k are in the reciprocal axes of the conventional cell."], "values": {"band_gap_eV": 6.45, "gap_type": "indirect, but nearly direct", "valence_top_at": "zone-boundary point k = (1, 0, −0.5)", "conduction_bottom_at": "zone-boundary point k = (0, 0, 0.5)", "least_direct_gap_eV": 6.47, "least_direct_gap_at": "zone-boundary point k = (0, 0, 0.5)", "band_gap_with_spin_orbit_eV": 6.45}, "structure": {"cell": {"a": 29.314, "b": 5.771, "c": 5.823, "beta": 90.34}, "sites": [["La", "4c", 0.0492, 0, 0.2178], ["La", "4c", 0.0492, 0.4954, 0.7854], ["La", "4c", 0.1465, 0.9961, 0.7765], ["La", "4c", 0.1475, 0.5225, 0.2218], ["La", "4c", 0.2494, 0.4637, 0.7749], ["O", "2a", 0, 0.2442, 0], ["O", "2a", 0, 0.7443, 0], ["O", "4c", 0.099, 0.7558, -0.0001], ["O", "4c", 0.1011, 0.2565, 0.0061], ["O", "4c", 0.2002, 0.7344, 0.9667], ["F", "2b", 0, 0.2538, 0.5], ["F", "2b", 0, 0.7538, 0.5], ["F", "4c", 0.0932, 0.2311, 0.5055], ["F", "4c", 0.0954, 0.7327, 0.5041], ["F", "4c", 0.1759, 0.3774, 0.5998], ["F", "4c", 0.1748, 0.9034, 0.3953], ["F", "4c", 0.1988, 0.2353, 0.0352], ["F", "4c", 0.2491, 0.5602, 0.3669]], "relaxed_in": "r²SCAN", "starting_structure": "a guess, made by putting other elements into another crystal's structure, and relaxing or resizing it with learned potentials"}, "ground_state": {"method": "r²SCAN", "program": "dft", "energy_above_hull_meV_per_atom": 15, "band_gap_eV": 5.1, "magnetic_order": "none"}, "notes_on_the_results": {"notes": ["At their nearest, the two edges' k-points lie 0.21 Å⁻¹ apart.", "Spin–orbit coupling doesn't change the gap in r²SCAN on this structure, and so is taken not to change HSE06's."], "on_the_method": {"known_error": "In our tests on 19 crystals other than halides to which it gave over 6 eV, HSE06 missed the measured gap, mostly an edge of absorption, by 0.65 eV on average, and was usually too narrow."}}, "run_times": {"this_property": ["HSE06 single point with band energies (32 atoms, 20 k-points, bands at 4 k-points): 55 s on 16 vCPUs (AMD EPYC).", "r²SCAN+SOC single point with band energies (32 atoms, 25 k-points, with a search for the band edges over many further k-points): 3.2 min on 16 vCPUs (AMD EPYC).", "Together these used 66 vCPU-minutes.", "Of these, the runs added for a study of the band edges with spin–orbit coupling (methods run: r²SCAN+SOC) used 52 vCPU-minutes.", "A calculation may also rest on runs that weren't added for it."]}}